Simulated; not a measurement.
{"formula": "Th7Ru3", "space_group": "P6_3mc", "property": "vacancy", "of": {"defect": "Ru vacancy", "charge": 0}, "method": {"name": "r²SCAN supercell, relaxed in a fixed cell", "program": "dft", "known_error": "In 25 pure metals the vacancy's energy was 0.3 eV from the measured one on average and up to 1.1 eV off; no alloy or metallic compound was checked, and of magnetic compounds only two oxides, whose O vacancies were 0.3 and 0.9 eV too high."}, "notes": ["It is in a supercell of 60 atoms that repeats every 9.9 Å.", "In the compound the chemical potential of Ru is at most its element's, and wherever it is lower, the vacancy costs less by as much.", "The values leave out spin–orbit coupling."], "caution": "The crystal's structure or ground state is in some doubt; see the notes after the results.", "structure": {"cell": {"a": 9.904, "c": 6.376}, "sites": [["Th", "2b", "1/3", "2/3", 0], ["Th", "6c", 0.1253, 0.8747, 0.2179], ["Th", "6c", 0.4595, 0.5405, 0.5134], ["Ru", "6c", 0.1856, 0.8144, 0.7556]], "relaxed_in": "r²SCAN", "starting_structure": "a calculated one from the Materials Project"}, "values": {"formation_energy_with_its_atom_put_in_its_element_eV": 2.18, "the_same_with_no_atom_moved_eV": 2.32, "element_as": "hcp Ru (space group P6_3/mmc)", "change_of_net_moment_muB": 0.0}, "ground_state": {"method": "r²SCAN", "program": "dft", "energy_above_hull_meV_per_atom": 0, "magnetic_order": "none"}, "notes_on_the_results": {"notes": ["Relaxing moves the nearest atoms: 6 Th by between 0.09 Å inwards and 0.09 Å outwards.", "A learned potential (PET-OMat) gave DFT its first guess, and found no other low minimum by pushing the atoms around this vacancy.", "The remaining notes are on the crystal's structure and ground state.", "Learned potentials relaxed some other structures of this formula and put them higher, and DFT didn't calculate them, so one may still be lower."]}, "run_times": {"this_property": ["The learned potential PET-OMat, relaxations of a supercell with a vacancy (59 atoms, 1 defect position): 31 s on 16 vCPUs (Intel Xeon).", "r²SCAN relaxation in a fixed cell, 2 runs (18 k-points, 4 steps): 2.9 min (59 atoms) and 3.9 min (60 atoms) on 16 vCPUs (Intel Xeon).", "r²SCAN single point, 5 runs: from 45 s (20 atoms, 324 k-points) to 8.0 min (59 atoms, 108 k-points) on 16 vCPUs (Intel Xeon), summing to 21 min.", "r²SCAN single point (20 atoms, 54 k-points): 68 s on 4 vCPUs (Intel Xeon).", "Together these used 7.5 vCPU-hours.", "Its runs, timed or not, include those on the perfect crystal, but not any shared ones behind its element's energy."]}}